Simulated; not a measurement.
{"title": "On HfF₄(100), one Hf atom takes 3 tfac in exchange for the surface's halide", "sort": "ligand exchange", "process": "A model of a step in thermal atomic layer etching. Materials and reagents are varied systematically, so this pair needn't be a known or workable etch.", "surface": "HfF₄(100). The reacting atom is one of the top Hf atoms, chosen for its low coordination. It starts with 6 F as neighbours, of which 1 F is terminal.", "notation": "Each energy is that of its equation's right side less the left, so it's negative where energy is released. What isn't in square brackets is a gas. tfac is trifluoroacetylacetonate.", "series": [{"series": "On fluorides and fluorinated surfaces, a metal atom takes 3 tfac in exchange for the surface's halide", "what_changes": "the surface", "here": "HfF₄(100)"}, {"series": "On HfF₄(100), one Hf atom takes 3 of an anionic ligand in exchange for the surface's halide", "what_changes": "the ligand", "here": "tfac"}, {"series": "On HfF₄(100), one Hf atom takes one tfac after another", "what_changes": "their number", "here": 3}], "method": {"slab": "The slab was cut from the crystal, at r²SCAN+rVV10's lattice, as a stoichiometric and nonpolar one whose ending the learned potential PET-MAD chose. Both its sides were relaxed in r²SCAN+rVV10 before its lowest atoms were held. For this record DFT relaxed all but the 54 held atoms of the slab's 160 (Hf₃₂F₁₂₈), in a periodic cell of 12.51 by 12.51 Å at 104° (1.52 nm²) that is 32.5 Å high.", "dft": "Plane-wave PAW DFT in our DFT code, with a cutoff of 570 eV (around which the plane waves fade out), the Γ point alone, Gaussian smearing of 0.02 eV and a dipole correction. Each gas is one molecule in a box, at the same cutoff. Structures were converged on r²SCAN+rVV10's own forces, to 0.03 eV/Å unless a doubt says otherwise, by our optimiser, in which a learned potential only chooses the next point. Each energy is then a single point with a search for lower electronic states, magnetic ones included. The values in HSE06-D3(BJ), rev-vdW-DF2, RPBE and ωB97M-V are such single points on r²SCAN+rVV10's structures, and not those methods' own minima or saddles. RPBE has no dispersion term, so can put a state that dispersion binds, as it does a large adsorbed molecule, far too high.", "search": "Each changed surface was searched with the potential PET-MAD-S 1.6, learned from r²SCAN without spin, with D3(BJ) added, in 480 to 624 relaxations from random starts, short hot dynamics, ligands placed anew and hops of anions. Only forms in which every ligand is whole and bonded to the reacting atom, and no other metal atom has moved by over 1.6 Å, were counted. Those counts include a deeper search, from new starts and with more moves of anions, for the surface with 2 tfac on its Hf atom and 2 F fewer, the surface with 3 tfac on its Hf atom and 3 F fewer and the surface without its Hf atom and 4 F. For the surface with 2 tfac on its Hf atom and 2 F fewer, DFT also relaxed a form that was found from another start, or on the matching slab of Zr. The vacancy was also searched without the limit on moves, which gained 0.1 eV at most. More starts were then made from these states' forms and their relatives' (with other ligands, or more or fewer, on this slab or a like one), and most were first relaxed and ranked with a second learned potential. Such a start led DFT to the given form of [the surface with 2 tfac on its Hf atom and 2 F fewer]. This record's counts and times leave out that ranking, and the starts that weren't kept. Molecules' shapes and spins were searched with the learned potential OrbMol-v2. DFT relaxed the lowest one or few of each, and its own lowest is given. A lower form may exist.", "crystal": "The bulk crystal is HfF₄ in the space group C2/c, relaxed in r²SCAN+rVV10, with a 3×3×4 mesh of k-points."}, "known_errors": ["This sort missed our check against the temperatures at which chlorosilanes and TiCl₄ begin to etch fluoride powders, which tests only an order. Over 17 cases, the energy of an atom's whole removal from one flat face in r²SCAN+rVV10 put 28 of 38 like pairs (74%) in the measured order, where the mark was 75% and chance gives 50%. Those cases rest on seven slabs, and no other ligand or sort of surface was tested.", "A search with twice the effort and another seed led DFT to a form of one of the changed surfaces over 0.1 eV lower in 11 of 46 repeated cases (by up to 1.33 eV). Those repeats were made without any deeper search. On halides, slabs with 1.5 to 2.1 times the atoms changed 12 cases' energies by 0.076 eV on average (2.1% of their mean size), and by at most 0.22. VASP, on the same structures and where it found the same total moments, changed 26 cases' energies by 0.035 eV on average (1.3% of their mean size), and by at most 0.18. A finer k-mesh changed 24 cases' energies by 0.007 eV on average (0.2% of their mean size), and by at most 0.08.", "With two or more ligands on the atom, one search alone can miss a far lower form. ", "Molecules and crystals passed our check of the changes between like cases, against measured or tabulated enthalpies, which include the vibrations that these energies lack. r²SCAN+rVV10's mean errors, with their shares of the enthalpies' mean size, were 0.17 eV (5%) for 19 sublimations of halides, 0.10 eV (9%) for 13 gaseous dimers and adducts, 0.31 eV (33%) for 9 gas reactions that each exchange two to four F for Cl (half of it from InF₃ alone) and 0.33 eV (35%) for 4 reactions that form gaseous acetylacetonates. In the first two groups its values mostly lie above the enthalpies. On r²SCAN+rVV10's structures the four shares were 4, 8, 50 and 52% in HSE06-D3(BJ); 11, 10, 39 and 46% in rev-vdW-DF2; 43, 42, 41 and 53% in RPBE; 4, 5, 35 and 24% in ωB97M-V.", "Energies are electronic ones, extrapolated to no smearing, with no zero-point, thermal or entropy terms and no spin–orbit coupling. They hold for this slab and coverage, and the slab's size wasn't varied for this case.", "These are differences between minima. No barrier was calculated, nor any decomposition of the ligands, and each gas is the one written molecule, though some would condense or form larger ones."], "doubts": ["Some of these results are doubtful; see the notes after them."], "values": [{"quantity": "energy to take up the last ligand from its acid", "definition": "[the surface with 2 tfac on its Hf atom and 2 F fewer] + Htfac → [the surface with 3 tfac on its Hf atom and 3 F fewer] + HF", "eV": {"r²SCAN+rVV10": 0.19, "HSE06-D3(BJ)": 0.42, "rev-vdW-DF2": 0.49, "RPBE": 2.03, "ωB97M-V": 0.07}, "agreement": "The 4 methods with dispersion agree on the sign, and span 0.42 eV, at least twice the size of r²SCAN+rVV10's value. RPBE, without dispersion, has the same sign as r²SCAN+rVV10."}, {"quantity": "energy for the atom to leave with its ligands", "definition": "[the surface with 3 tfac on its Hf atom and 3 F fewer] → [the surface without its Hf atom and 4 F] + HfF(tfac)₃", "eV": {"r²SCAN+rVV10": 4.34, "HSE06-D3(BJ)": 3.61, "rev-vdW-DF2": 2.82, "RPBE": -1.9, "ωB97M-V": 4.46}, "agreement": "The 4 methods with dispersion agree on the sign, and span 1.64 eV, or 38% of r²SCAN+rVV10's value. RPBE, without dispersion, has the opposite sign to r²SCAN+rVV10."}, {"quantity": "energy for the atom to leave as its plain halide", "definition": "[the starting surface] → [the surface without its Hf atom and 4 F] + HfF₄", "eV": {"r²SCAN+rVV10": 3.65, "HSE06-D3(BJ)": 3.23, "rev-vdW-DF2": 2.69, "RPBE": 0.81, "ωB97M-V": 3.69}, "agreement": "The 4 methods with dispersion agree on the sign, and span 1.00 eV, or 27% of r²SCAN+rVV10's value. RPBE, without dispersion, has the same sign as r²SCAN+rVV10."}, {"quantity": "energy of the whole removal from this site", "definition": "[the starting surface] + 3 Htfac → [the surface without its Hf atom and 4 F] + HfF(tfac)₃ + 3 HF", "eV": {"r²SCAN+rVV10": 3.17, "HSE06-D3(BJ)": 2.85, "rev-vdW-DF2": 2.56, "RPBE": 1.73, "ωB97M-V": 2.95}, "agreement": "The 4 methods with dispersion agree on the sign, and span 0.61 eV, or 19% of r²SCAN+rVV10's value. RPBE, without dispersion, has the same sign as r²SCAN+rVV10."}, {"quantity": "energy of the whole removal from the bulk crystal", "definition": "[one Hf atom's share of the bulk crystal] + 3 Htfac → HfF(tfac)₃ + 3 HF", "eV": {"r²SCAN+rVV10": 2.25, "HSE06-D3(BJ)": 2.01, "rev-vdW-DF2": 1.85, "RPBE": 1.41, "ωB97M-V": 2.04}, "agreement": "The 4 methods with dispersion agree on the sign, and span 0.40 eV, or 18% of r²SCAN+rVV10's value. RPBE, without dispersion, has the same sign as r²SCAN+rVV10."}], "notes": ["In the search for the surface with 3 tfac on its Hf atom and 3 F fewer, the learned potential met a form 0.48 eV below its own lowest, in which a ligand was no longer bonded to the reacting atom, and which DFT didn't calculate. That form was passed over, so the state may be metastable."], "states": {"about": "All of these are r²SCAN+rVV10's, unless a key names another method. An atom's number is its place in the cell, and a bonded neighbour is any atom within about 1.3 times the sum of the covalent radii. A slab's gap and edges are those of the whole thin slab at its k-points, surface states and underside included, so they aren't the material's own. Where a molecule has no bound empty level, its LUMO is a state of its box. The dipole is the whole cell's, and is positive where its positive end is on top. Numbers differ from state to state. Positions are those of the reacting atom, its ligands and their bonded neighbours, or of the atoms around a vacancy, with the vacuum along +z.", "each": [{"state": "the starting surface", "formula": "Hf₃₂F₁₂₈", "bonded_neighbours_Å": {"Hf30": "F148 1.87, F128 2.01, F134 2.02, F117 2.02, F139 2.04, F109 2.11"}, "bonds_that_tie_it_to_the_surface_Å": {"Hf30": [2.01, 2.02, 2.02, 2.04, 2.11]}, "bader_charges_e": {"Hf30": 2.91}, "gap_eV": {"r²SCAN+rVV10": 6.05, "HSE06-D3(BJ)": 7.61}, "band_edges_from_the_vacuum_eV": {"r²SCAN+rVV10": {"highest_filled": -10.83, "lowest_empty": -4.78}, "HSE06-D3(BJ)": {"highest_filled": -11.99, "lowest_empty": -4.38}}, "dipole_e_Å": 0.0, "positions_Å": "Hf30 4.20 6.51 17.83; F109 5.38 6.00 16.17; F117 4.10 4.52 18.15; F128 5.95 7.34 18.35; F134 3.69 8.34 17.14; F139 2.76 6.08 16.46; F148 3.32 6.80 19.46"}, {"state": "the surface with 2 tfac on its Hf atom and 2 F fewer", "formula": "Hf₃₂C₁₀H₈O₄F₁₃₂", "other_starts_relaxed_by_dft_lie_higher_by_eV": [0.2, 0.27, 0.37, 0.4, 0.5], "bonded_neighbours_Å": {"Hf30": "O173 2.01, O159 2.05, F109 2.06, F134 2.07, F117 2.07, F128 2.09, F139 2.09"}, "bonds_that_tie_it_to_the_surface_Å": {"Hf30": [2.06, 2.07, 2.07, 2.09, 2.09]}, "ligands'_bonds_to_metal_atoms_Å": ["tfac: O159–Hf30 2.05, O168–Hf21 2.09", "tfac: O173–Hf30 2.01, O182–Hf24 2.13"], "rise_from_its_starting_place_Å": 0.0, "bader_charges_e": {"Hf30": 2.92, "O159": -1.25, "O168": -1.26, "O173": -1.26, "O182": -1.25, "sum over the ligands": -1.23}, "gap_eV": {"r²SCAN+rVV10": 3.39, "HSE06-D3(BJ)": 4.23}, "dipole_e_Å": 1.13}, {"state": "the surface with 3 tfac on its Hf atom and 3 F fewer", "formula": "Hf₃₂C₁₅H₁₂O₆F₁₃₄", "other_starts_relaxed_by_dft_lie_higher_by_eV": [0.06, 0.06, 0.47], "bonded_neighbours_Å": {"Hf30": "F133 2.08, F138 2.10, F127 2.12, F145 2.15, F109 2.15, O172 2.09, O195 2.10, O158 2.19"}, "bonds_that_tie_it_to_the_surface_Å": {"Hf30": [2.08, 2.1, 2.12, 2.15, 2.15]}, "ligands'_bonds_to_metal_atoms_Å": ["tfac: O158–Hf30 2.19, O167–Hf29 2.00", "tfac: O172–Hf30 2.09, O181–Hf21 2.06", "tfac: O186–Hf24 2.05, O195–Hf30 2.10"], "rise_from_its_starting_place_Å": 0.14, "bader_charges_e": {"Hf30": 2.95, "O158": -1.24, "O167": -1.27, "O172": -1.25, "O181": -1.26, "O186": -1.25, "O195": -1.25, "sum over the ligands": -1.92}, "gap_eV": {"r²SCAN+rVV10": 3.26, "HSE06-D3(BJ)": 4.11}, "band_edges_from_the_vacuum_eV": {"r²SCAN+rVV10": {"highest_filled": -6.98, "lowest_empty": -3.73}, "HSE06-D3(BJ)": {"highest_filled": -7.5, "lowest_empty": -3.39}}, "dipole_e_Å": 1.37, "positions_Å": "Hf21 7.62 8.64 17.92; Hf24 3.00 2.62 17.86; Hf29 2.60 10.17 16.95; Hf30 4.19 6.56 17.98; F109 5.41 6.03 16.28; F127 5.69 8.04 17.72; F133 3.34 8.29 17.18; F138 3.99 4.47 17.92; F145 2.87 6.08 16.35; O158 4.25 7.83 19.76; C159 4.50 8.63 20.70; C160 5.25 8.04 21.91; F161 5.87 8.97 22.64; F162 6.15 7.12 21.56; F163 4.34 7.43 22.71; C164 4.02 9.92 20.91; C165 3.12 10.61 20.11; C166 2.46 11.84 20.59; O167 2.80 10.18 18.93; H168 4.29 10.39 21.84; H169 2.72 12.07 21.62; H170 1.37 11.74 20.48; H171 2.73 12.68 19.94; O172 5.84 5.78 18.99; C173 6.39 5.08 19.89; C174 5.43 4.25 20.76; F175 4.34 4.99 21.05; F176 5.98 3.85 21.91; F177 4.99 3.14 20.13; C178 7.73 5.11 20.23; C179 8.59 6.15 19.84; C180 9.86 6.36 20.60; O181 8.32 6.97 18.90; H182 8.07 4.45 21.01; H183 10.00 5.60 21.36; H184 9.81 7.35 21.05; H185 10.70 6.36 19.91; O186 2.20 3.58 19.49; C187 1.40 3.95 20.39; C188 0.88 2.86 21.34; F189 -0.42 3.03 21.61; F190 1.55 2.94 22.50; F191 1.07 1.65 20.83; C192 1.04 5.26 20.65; C193 1.61 6.37 19.99; C194 1.31 7.72 20.55; O195 2.38 6.24 18.99; H196 0.36 5.44 21.46; H197 0.31 7.76 20.96; H198 1.43 8.49 19.79; H199 2.01 7.91 21.37"}, {"state": "Htfac", "formula": "C₅H₅O₂F₃", "bonded_neighbours_Å": {"H1": "O11 1.02"}, "bader_charges_e": {"H1": 0.65, "O11": -1.19}}, {"state": "HF", "formula": "HF", "bonded_neighbours_Å": {"H1": "F2 0.92"}, "bader_charges_e": {"H1": 0.72, "F2": -0.72}}, {"state": "the surface without its Hf atom and 4 F", "formula": "Hf₃₁F₁₂₄", "other_starts_relaxed_by_dft_lie_higher_by_eV": [0.05, 0.13, 0.31], "bonded_neighbours_Å": {"F136": "Hf30 1.91", "F115": "Hf24 1.88", "Hf21": "F126 1.88, F138 1.89, F108 2.01, F109 2.11, F125 2.13, F112 2.14", "Hf24": "F115 1.88, F140 1.89, F141 2.03, F116 2.07, F121 2.11, F130 2.13", "Hf29": "F143 1.86, F129 2.03, F123 2.05, F128 2.06, F127 2.06, F137 2.08", "Hf22": "F52 2.02, F50 2.03, F112 2.04, F53 2.04, F45 2.08, F118 2.08, F111 2.09", "F126": "Hf21 1.88", "Hf25": "F139 1.88, F131 1.91, F122 2.13, F141 2.14, F117 2.15, F114 2.16, F108 2.20"}, "gap_eV": {"r²SCAN+rVV10": 5.8, "HSE06-D3(BJ)": 7.39}, "dipole_e_Å": -0.1, "positions_Å": "Hf21 -1.84 -3.47 17.81; Hf22 -2.16 -6.42 15.01; Hf24 2.93 2.53 17.92; Hf25 -0.41 0.39 17.89; Hf29 2.57 10.26 16.90; F115 2.97 4.06 19.01; F126 -1.27 -4.56 19.22; F136 2.88 6.15 16.21"}, {"state": "HfF(tfac)₃", "formula": "HfC₁₅H₁₂O₆F₁₀", "other_starts_relaxed_by_dft_lie_higher_by_eV": [0.08], "bonded_neighbours_Å": {"Hf1": "F2 1.91, O26 2.13, O40 2.13, O12 2.13, O31 2.17, O3 2.17, O17 2.17"}, "bader_charges_e": {"Hf1": 2.8, "F2": -0.71, "O3": -1.23, "O12": -1.23, "O17": -1.23, "O26": -1.23, "O31": -1.23, "O40": -1.23}, "homo_lumo_gap_eV": {"r²SCAN+rVV10": 3.42, "HSE06-D3(BJ)": 4.27}, "positions_Å": "Hf1 9.45 10.30 10.76; F2 8.08 9.05 10.27; O3 9.41 12.40 11.30; C4 9.42 13.44 10.59; C5 9.73 14.71 11.39; F6 9.79 15.81 10.63; F7 10.90 14.58 12.03; F8 8.78 14.91 12.32; C9 9.15 13.53 9.24; C10 8.78 12.39 8.50; C11 8.43 12.51 7.05; O12 8.70 11.23 9.00; H13 9.19 14.49 8.75; H14 9.20 11.99 6.47; H15 8.37 13.54 6.72; H16 7.49 12.00 6.86; O17 10.90 10.35 12.38; C18 10.80 10.77 13.56; C19 12.16 10.96 14.24; F20 12.80 9.78 14.31; F21 12.93 11.80 13.54; F22 12.06 11.44 15.49; C23 9.64 11.05 14.26; C24 8.38 10.81 13.68; C25 7.13 11.05 14.46; O26 8.23 10.39 12.49; H27 9.70 11.40 15.28; H28 6.46 10.20 14.35; H29 6.62 11.91 14.03; H30 7.33 11.25 15.51; O31 11.21 11.04 9.73; C32 12.38 10.56 9.65; C33 13.40 11.58 9.12; F34 13.06 11.97 7.88; F35 13.41 12.67 9.90; F36 14.65 11.10 9.07; C37 12.79 9.28 9.95; C38 11.86 8.30 10.35; C39 12.30 6.90 10.61; O40 10.62 8.54 10.50; H41 13.83 9.01 9.83; H42 11.63 6.21 10.10; H43 12.20 6.71 11.68; H44 13.33 6.72 10.32"}, {"state": "HfF₄", "formula": "HfF₄", "bonded_neighbours_Å": {"Hf1": "F5 1.89, F2 1.89, F4 1.89, F3 1.89"}, "bader_charges_e": {"Hf1": 2.78, "F5": -0.69}}]}, "notes_on_the_results": {"doubts": ["In the surface with 3 tfac on its Hf atom and 3 F fewer the ligands come within 2.7 Å of their periodic images, so its energy is that of a crowded layer."]}, "run_times": ["r²SCAN+rVV10 relaxation in our DFT code, with the learned potential PET-MAD choosing the steps, 19 runs (155 to 199 atoms): 59 to 643 s each on 16 vCPUs (AMD EPYC, AMD EPYC 9755, Intel Xeon).", "r²SCAN+rVV10 single point in our DFT code, with a search for lower electronic states, 19 runs (155 to 199 atoms): 144 to 942 s each on 16 vCPUs (AMD EPYC, AMD EPYC 9755, Intel Xeon).", "search for low forms with the learned potential PET-MAD and D3(BJ), 7 runs (155 to 199 atoms): 2,435 to 10,247 s each on 16 vCPUs (AMD EPYC, Intel Xeon).", "search for low forms with the learned potential PET-MAD and D3(BJ), 3 runs (155 to 160 atoms): 2,916 to 3,122 s each on 32 vCPUs (AMD EPYC).", "rev-vdW-DF2 single point in our DFT code, with a search for lower electronic states, 5 runs (155 to 199 atoms): 68 to 260 s each on 16 vCPUs (AMD EPYC, AMD EPYC 9755, Intel Xeon 6975P-C).", "RPBE single point in our DFT code, with a search for lower electronic states, 5 runs (155 to 199 atoms): 55 to 205 s each on 16 vCPUs (AMD EPYC, AMD EPYC 9755, Intel Xeon 6975P-C).", "HSE06-D3(BJ) single point in our DFT code, with a search for lower electronic states, 2 runs (155 to 160 atoms): 26 to 29 s each on one H200.", "ωB97M-V single point in our DFT code, with a search for lower electronic states, 2 runs (155 to 160 atoms): 72 to 75 s each on one H200.", "HSE06-D3(BJ) single point in our DFT code, with a search for lower electronic states, 3 runs (155 to 199 atoms): 26 to 32 s each on one H100.", "ωB97M-V single point in our DFT code, with a search for lower electronic states, 3 runs (155 to 199 atoms): 77 to 92 s each on one H100.", "search for a molecule's low forms with the learned potential OrbMol-v2, 4 runs (2 to 44 atoms): 16 to 680 s each on 8 vCPUs (AMD EPYC, Intel Xeon).", "r²SCAN+rVV10 relaxation of a molecule in our DFT code, with the learned potential OrbMol-v2 choosing the steps, 5 runs (2 to 44 atoms): 12 to 98 s each on 16 vCPUs (AMD EPYC).", "r²SCAN+rVV10 single point of a molecule in our DFT code, with a search for lower electronic states, 3 runs (15 to 44 atoms): 43 to 257 s each on 16 vCPUs (AMD EPYC, AMD EPYC 9755, Intel Xeon).", "rev-vdW-DF2 single point of a molecule in our DFT code, with a search for lower electronic states, 2 runs (15 to 44 atoms): 20 to 199 s each on 16 vCPUs (AMD EPYC, Intel Xeon).", "RPBE single point of a molecule in our DFT code, with a search for lower electronic states, 2 runs (15 to 44 atoms): 10 to 113 s each on 16 vCPUs (AMD EPYC, Intel Xeon).", "HSE06-D3(BJ) single point of a molecule in our DFT code, with a search for lower electronic states, 2 runs (5 to 15 atoms): 11 to 19 s each on one H200.", "ωB97M-V single point of a molecule in our DFT code, with a search for lower electronic states (15 atoms): 22 s on one H200.", "r²SCAN+rVV10 single point of a molecule in our DFT code, with a search for lower electronic states, 2 runs (2 to 5 atoms): 32 to 57 s each on 8 vCPUs (AMD EPYC).", "rev-vdW-DF2 single point of a molecule in our DFT code, with a search for lower electronic states, 2 runs (2 to 5 atoms): 18 to 22 s each on 8 vCPUs (AMD EPYC).", "RPBE single point of a molecule in our DFT code, with a search for lower electronic states, 2 runs (2 to 5 atoms): 9 to 11 s each on 8 vCPUs (AMD EPYC).", "HSE06-D3(BJ) single point of a molecule in our DFT code, with a search for lower electronic states (2 atoms): 19 s on 8 vCPUs (AMD EPYC).", "ωB97M-V single point of a molecule in our DFT code, with a search for lower electronic states (2 atoms): 66 s on 8 vCPUs (AMD EPYC).", "HSE06-D3(BJ) single point of a molecule in our DFT code, with a search for lower electronic states (44 atoms): 16 s on one H100.", "ωB97M-V single point of a molecule in our DFT code, with a search for lower electronic states, 2 runs (5 to 44 atoms): 17 to 52 s each on one H100.", "r²SCAN+rVV10 single point of the bulk crystal in our DFT code, with a search for lower electronic states (30 atoms): 32 s on 16 vCPUs (AMD EPYC).", "rev-vdW-DF2 single point of the bulk crystal in our DFT code, with a search for lower electronic states (30 atoms): 13 s on 16 vCPUs (AMD EPYC).", "RPBE single point of the bulk crystal in our DFT code, with a search for lower electronic states (30 atoms): 12 s on 16 vCPUs (AMD EPYC).", "HSE06-D3(BJ) single point of the bulk crystal in our DFT code, with a search for lower electronic states (30 atoms): 26 s on one H200.", "ωB97M-V single point of the bulk crystal in our DFT code, with a search for lower electronic states (30 atoms): 43 s on one H200."]}